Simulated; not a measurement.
{"formula": "Y2NiAg", "space_group": "P4/mmm", "property": "Bader charges", "method": {"name": "r²SCAN, with Bader's analysis of the density", "program": "our DFT code", "known_error": "In our tests on over 100 crystals, our DFT code's and VASP's mean charges of an element differed by 0.01 e in the median, and by about 0.3 e at most, in perchlorates, where our DFT code's match a calculation with all the electrons."}, "notes": ["A Bader charge is not an oxidation state: in a salt it's usually smaller, and in an alloy it also counts how the atoms share the space.", "Our own script averages the atoms' charges, and gives any maximum of the density on a bond between two like atoms of a non-metal or metalloid to those atoms.", "Electrons between the atoms, as in an electride, count as an atom's unless the density has a maximum there."], "structure": {"cell": {"a": 3.45, "c": 7.203}, "sites": [["Y", "2g", 0, 0, 0.2274], ["Ni", "1c", 0.5, 0.5, 0], ["Ag", "1d", 0.5, 0.5, 0.5]], "relaxed_in": "r²SCAN", "starting_structure": "a calculated one from the Alexandria database"}, "values": {"mean_charges_e": {"Y": 1.53, "Ni": -1.69, "Ag": -1.37}, "mean_basin_volumes_Å3": {"Y": 16.5, "Ni": 24.4, "Ag": 28.4}}, "ground_state": {"method": "r²SCAN", "program": "our DFT code", "energy_above_hull_meV_per_atom": 34, "magnetic_order": "none"}, "run_times": {"this_property": ["Our DFT code, r²SCAN single point with Bader charges (4 atoms, 2,352 k-points): 21 s on 4 vCPUs (AMD EPYC)."]}}